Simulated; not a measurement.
{"formula": "SrLaAgSe3", "space_group": "Pnma", "property": "electric field gradients and quadrupole couplings", "method": {"name": "r²SCAN+rVV10", "program": "dft", "known_error": "In our tests on 74 crystals, 83 quadrupole couplings of various elements lay typically 10% from the measured ones, and within 25% four times in five, though small ones can be far off."}, "notes": ["The gradients are for atoms at rest. Vzz is the tensor's principal value of largest size. A coupling is the size of eQVzz/h, for the isotope's tabulated quadrupole moment Q (Stone, IAEA, INDC(NDS)-0833, 2021). A site's number counts its element's sites in the structure's order.", "The remaining notes are on the crystal's structure and ground state.", "r²SCAN+rVV10 puts Cu's and Ag's filled d levels too high, so such a compound's gap is typically 0.6 to 1.1 eV too narrow, and can close."], "caution": "Some of these results are doubtful; see the notes after them.", "structure": {"cell": {"a": 11.133, "b": 4.275, "c": 13.763}, "sites": [["Ag", "4c", 0.2341, 0.25, 0.2263], ["Sr", "4c", 0.2829, 0.25, 0.5032], ["La", "4c", 0.0176, 0.25, 0.7378], ["Se", "4c", 0.0442, 0.25, 0.1124], ["Se", "4c", 0.2614, 0.25, 0.8412], ["Se", "4c", 0.4078, 0.25, 0.0984]], "relaxed_in": "r²SCAN+rVV10", "starting_structure": "a calculated one from the Open Quantum Materials Database"}, "values": {"sites": {"Ag": {"Vzz_1e21_V_per_m2": -2.35, "asymmetry": 0.86}, "Sr": {"Vzz_1e21_V_per_m2": -2.07, "asymmetry": 0.15, "isotope": "87Sr", "quadrupole_coupling_size_MHz": 15.3, "highest_NQR_line_MHz": 2.54}, "La": {"Vzz_1e21_V_per_m2": 2.92, "asymmetry": 0.64, "Vzz_axis": "along a", "isotope": "139La", "quadrupole_coupling_size_MHz": 14.6, "highest_NQR_line_MHz": 2.99}, "Se1": {"Vzz_1e21_V_per_m2": 10.6, "asymmetry": 0.02}, "Se2": {"Vzz_1e21_V_per_m2": -10.6, "asymmetry": 0.65}, "Se3": {"Vzz_1e21_V_per_m2": 12.7, "asymmetry": 0.01}}}, "ground_state": {"method": "r²SCAN+rVV10", "program": "dft", "energy_above_hull_meV_per_atom": 16, "magnetic_order": "none"}, "notes_on_the_results": {"notes": ["Where the asymmetry is near 1, Vzz's sign and axis say little."]}, "run_times": {"this_property": ["r²SCAN+rVV10 single point with electric field gradients (24 atoms, 72 k-points): 25 s on 16 vCPUs (AMD EPYC)."]}}